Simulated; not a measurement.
{"formula": "Cd3SiO5", "space_group": "P4/nmm", "property": "lattice thermal conductivity", "of": {"temperature_K": 600}, "method": {"name": "the phonons' Boltzmann equation with three-phonon, four-phonon and isotope scattering, and wave-like tunnelling between branches, on forces from r²SCAN", "program": "The DFT code, phono3py 4.13 and FourPhonon 1.3, with our own scripts for the force constants", "known_error": "In our tests near 300 K, some in PBEsol, crystals that were too anharmonic for this method or had imaginary modes came out at 0.3 to 4 times the measured value."}, "notes": ["The crystal is taken as perfectly ordered, and any mixing of its elements on one kind of site, as in a solid solution, would usually lower the conductivity, and greatly if their masses differ widely.", "An element's sites are numbered in the order in which the structure lists them.", "Wavevectors q are in the reciprocal axes of the conventional cell.", "The remaining notes are on the crystal's structure and ground state.", "The gap of an oxide of Zn, Cd, In or tetravalent Sn in r²SCAN is often half the real one."], "caution": "Some of these results are doubtful; see the notes after them.", "values": {"conductivity_W_per_m_K": null}, "structure": {"origin_choice": 2, "cell": {"a": 6.827, "c": 4.997}, "sites": [["Cd", "2c", 0.25, 0.25, 0.4647], ["Cd", "4d", 0, 0, 0], ["Si", "2b", 0.75, 0.25, 0.5], ["O", "2c", 0.25, 0.25, 0.8938], ["O", "8i", 0.25, 0.5607, 0.3008]], "relaxed_in": "r²SCAN", "starting_structure": "a calculated one from the Materials Project"}, "ground_state": {"method": "r²SCAN", "program": "dft", "energy_above_hull_meV_per_atom": 1, "magnetic_order": "none"}, "notes_on_the_results": {"notes": ["The conductivity isn't settled, since at 600 K the calculated widths of its phonons are on average 23.7% of their frequencies, counting none as over 100%, and we trust this perturbation theory only up to 8%. Without four-phonon scattering, whose calculated rates are unsure once they are so high, the mean width would be 14.8%. The fitted force constants give no imaginary phonon.", "The solution itself came to 1.13 W/(m K), as a mean over directions. That and the figures below may be far off, and count as no values. In our tests, crystals that were too anharmonic mostly came out at 0.4 to 0.9 times their measured conductivities, but CuI at 4 times. The force constants were fitted to the forces in 66 randomly displaced supercells, with Born charges found by perturbation theory with r²SCAN.", "By direction, the solution came to 1.19 W/(m K) in the plane of a and b, and 1.00 along c.", "The heat capacity is 2.94 MJ/(m³ K). In displacements as large as classical thermal motion's, the cubic forces are 22% of the harmonic ones. The strongest bonds set that figure, which says little of a loosely held atom. Over all the modes, most of which carry little heat, the phonons' widths are on average 23.7% of their frequencies, and would be 14.8% without four-phonon scattering. Four-phonon collisions make 33% of the scattering of those that carry the heat.", "Half of the heat is carried by phonons below 76 cm⁻¹, and nine tenths below 912, in a spectrum that reaches 1011 and whose widest gap runs from 566 to 846. Half is carried by free paths of over 1.3 nm, in modes that hold 1.8% of the heat capacity. Half is carried by phonons that are faster than 2.3 km/s, and half by those that live longer than 0.62 ps. These medians follow whichever modes still carry the heat, so more scattering can raise them.", "By frequency, in steps of 100 cm⁻¹ from zero, the shares of the heat are 60, 9, 6, 4, 4, 2, 0, 0, 3 and 12%. By branch, counted from the lowest at each wavevector, the first 6 carry 14, 19, 2, 10, 4 and 2%, and the other 48 together 49%.", "These are the 8 modes with the largest shares of the heat on this mesh of 441 wavevectors, each with its number of equivalent wavevectors, its frequency, speed and lifetime, and their joint share: branch 2 at q = (1/7, 0, 0), ×4, 21 cm⁻¹, 2.9 km/s, 18 ps, 8.4%; branch 4 at q = (1/7, 0, 1/9), ×8, 57 cm⁻¹, 5.1 km/s, 2.1 ps, 5.5%; branch 1 at q = (1/7, 0, 1/9), ×8, 25 cm⁻¹, 2.3 km/s, 6.2 ps, 3.3%; branch 2 at q = (1/7, 0, 1/9), ×8, 26 cm⁻¹, 2.5 km/s, 4.7 ps, 2.9%; branch 1 at q = (1/7, 1/7, 0), ×4, 29 cm⁻¹, 2.8 km/s, 6.8 ps, 2.6%; branch 2 at q = (0, 0, 1/9), ×2, 21 cm⁻¹, 2.8 km/s, 9.6 ps, 2.2%; branch 1 at q = (0, 0, 1/9), ×2, 21 cm⁻¹, 2.8 km/s, 9.6 ps, 2.2%; branch 2 at q = (1/7, 1/7, 1/9), ×8, 36 cm⁻¹, 2.6 km/s, 3.0 ps, 1.8%. The modes nearest Γ also stand for the longer waves that the mesh misses, so their shares, and those of the lowest frequencies, depend on the mesh. The four-phonon rates are sampled at random, so the lifetime and share of a mode that is scattered mostly that way can be far off.", "It would be 43% higher without four-phonon scattering, the same with one isotope of each element, and the same by relaxation times. Tunnelling between modes gives 53% of it, or 0.60 W/(m K), which is left out of the shares of the heat above. Our own correction for the longest sound waves, which phono3py's mesh samples poorly, gives 6% of the conductivity. In grains of 100 nm, whose walls scatter every phonon, it is 1.08 W/(m K), or 96% as much. That includes 0.60 W/(m K) of tunnelling, which was calculated again with the walls' scattering added to the modes' widths. Of the heat in those grains, tunnelling aside, half is carried below 85 cm⁻¹ and nine tenths below 916, and the lowest three branches carry 31%. With tunnelling, the conductivity within such a grain is 1.15 W/(m K) along a, 1.15 along b and 0.96 along c. Tunnelling isn't calculated again for the mean values without four-phonon scattering and with one isotope of each element, but is held at 0.60 W/(m K).", "By the fitted force constants, the lowest optical mode at Γ is 43 cm⁻¹, with 100% of its kinetic energy on Cd (100% on Cd2); and the lowest mode of the waves that double the cell, at Z, is 44 cm⁻¹, with 100% of its kinetic energy on Cd (100% on Cd2). A mode can be low because its atoms are heavy, so these shares needn't show which atom is held most loosely.", "At 600 K its phonons are strongly damped. Heat then also shifts their frequencies, which is left out, and can change the value by a third or more.", "A separate calculation of its harmonic spectrum, by frozen waves, found no imaginary mode at its own wavevectors."]}, "run_times": {"this_property": ["Drawing of randomly displaced supercells: 2 s on 4 vCPUs (AMD EPYC).", "r²SCAN single point, 70 runs: from 8 s (54 atoms, 2×2×2 k-mesh) to 45 s (90 atoms, 18 k-points) on 16 vCPUs (AMD EPYC), summing to 20 min.", "r²SCAN DFPT permittivity and Born charges with their ground state (18 atoms, 72 k-points, further k-points of its own for the field's response): 41 s on 16 vCPUs (AMD EPYC).", "phono3py and FourPhonon, phonon Boltzmann transport with three-phonon scattering and randomly sampled four-phonon processes, after a fit of force constants to given forces (18 atoms, 441 three-phonon q-points): 3.1 min on 16 vCPUs (AMD EPYC).", "Together these used 6.4 vCPU-hours."]}}